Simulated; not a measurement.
{"formula": "Sr2GeO4", "space_group": "P2_1/c", "property": "point defect", "of": {"defect": "Sr vacancy", "site": ["Sr", "4e", 0.2994, 0.6535, 0.571]}, "method": {"name": "r²SCAN supercell at one k-point, searched from several starting structures in PBEsol, corrected for its size, and set against HSE06's band edges", "program": "VASP 6.6.1, with our DFT code for the band edges and the permittivity, and pydefect 0.10.1 for the correction"}, "notes": ["Each charge's spin was chosen at a k-point that splits degenerate levels, and in PBEsol unless another came close there, so a higher one may be the true one. Only the nearest neighbours are listed, so longer bonds may be left out. An element's sites are numbered in the order in which the structure lists them.", "The remaining notes are on the crystal's structure and ground state.", "The gap in r²SCAN is typically 20 to 30% too narrow, by our tests."], "caution": "Some of these results are doubtful; see the notes after them.", "structure": {"cell": {"a": 5.843, "b": 7.218, "c": 11.095, "beta": 116.92}, "sites": [["Sr", "4e", 0.0193, 0.0028, 0.3002], ["Sr", "4e", 0.2994, 0.6535, 0.571], ["Ge", "4e", 0.347, 0.217, 0.5821], ["O", "4e", 0.1437, 0.1693, 0.1379], ["O", "4e", 0.2653, 0.1709, 0.9253], ["O", "4e", 0.2754, 0.5176, 0.061], ["O", "4e", 0.3268, 0.7472, 0.3081]], "relaxed_in": "r²SCAN", "starting_structure": "a calculated one from the Materials Project"}, "values": {"stable_charges": null, "transition_levels": null, "formation_energy_with_fermi_level_at_valence_band_top_eV": null, "formation_energy_with_fermi_level_in_mid_gap_eV": null}, "ground_state": {"method": "r²SCAN", "program": "our DFT code", "energy_above_hull_meV_per_atom": 0, "magnetic_order": "none"}, "notes_on_the_results": {"notes": ["Charges from +2 to −2 were calculated, in a supercell of 112 atoms whose images lie 12.3 Å apart. There, at one mean-value k-point, away from Γ, VASP relaxed 106 defect structures with PBEsol, and then, with r²SCAN, the best at each charge that the defect held. A relaxation stops, often at its first step in the second functional, once it is predicted to gain under 4 meV more in the first or 8 meV in the second, and that gain is counted. One that runs out of steps may have up to 50 meV left. The size correction (after Kumagai and Oba) uses a static permittivity of 11.3 to 13.6 by axis. Each of two sites of Sr had its own search through the charges. The numbers here are for the site Sr2, on which the defect costs least in PBEsol at a charge of −2.", "The band edges are HSE06's, by our DFT code, 5.5 eV apart. Aligned by the mean electrostatic potential, HSE06's valence-band top lies 0.80 eV below r²SCAN's, and its conduction-band bottom 0.21 eV above r²SCAN's, whose gap is 4.51 eV with the supercell's settings. Unless it is said below, a deep level stays put while those edges move, so its depth changes by that edge's shift.", "The defect's levels aren't settled, since at a charge of 0 and −2 a run didn't finish or didn't settle.", "The study goes on without counting those runs of the defect, so none of the numbers below is settled. As the Fermi level rises through the gap, the defect's charge goes from +2 to +1, then 0, then −1, then −2. (+2/+1) lies 0.34 eV above the valence-band top and 5.18 eV below the conduction-band bottom. (+1/0) lies 0.79 eV above the valence-band top and 4.73 eV below the conduction-band bottom. (0/−1) lies 1.10 eV above the valence-band top and 4.42 eV below the conduction-band bottom. (−1/−2) lies 1.55 eV above the valence-band top and 3.97 eV below the conduction-band bottom.", "At a charge of −2, its 6 nearest O (at first 2.38 to 2.80 Å away) move by up to 0.4 Å outwards. At a charge of −1, with one unpaired electron and 88% of the atoms' spin on two O, its 6 nearest O (at first 2.38 to 2.80 Å away) move by 0.1 to 0.4 Å outwards. At a charge of 0, one O atom nearby moves 1.9 Å, and then has 1 O at 1.50 Å, while one other O atom moves 1.8 Å towards the site. At a charge of +1, with one unpaired electron and 90% of the atoms' spin on two O, one O atom nearby moves 2.5 Å, into the empty site, and then has 1 O at 1.34 Å. At a charge of +2, with two unpaired electrons and 80% of the atoms' spin on three O, one O atom nearby moves 1.8 Å, and then has 1 O at 1.34 Å.", "Formation energy, not settled: 0.72 eV with the Fermi level in mid-gap (2.46 eV at the valence-band top and −4.80 eV at the conduction-band bottom), under the conditions of growth that favour the defect most, with a chemical potential, counted from the element at 0 K, of −5.51 eV for Sr, in equilibrium with O₂ gas at 1000 K and 1 bar and solid SrGeO₃ from the Materials Project. Under the conditions that favour it least, it costs 3.22 eV more. Where the energy is below zero, the defect would form until it had moved the Fermi level.", "At a charge of −1 the defect can capture an electron from the conduction-band bottom, which frees 3.97 eV. Its luminescence isn't settled, since its levels aren't, so these numbers are only for information. The atoms then move, by 4.1 amu^½ Å in mass-weighted distance, and give 1.52 eV to phonons, so the emission peaks at 2.45 eV. Of that relaxation, 0.35 eV is the correction for the cell's size, mostly for the ions' polarisation beyond it. The motion and its forces are only those within the cell. By the forces that set off that motion, the phonons' mean energy is 57 meV, and so the Huang–Rhys factor is 26. That makes the band 0.69 eV wide at half its height in the cold, and 0.77 eV at 300 K. The two states' parabolas cross 0.99 eV up, which is the classical barrier to capture without light. Any error in HSE06's gap passes into these energies.", "At a charge of 0 and −2 at least one starting structure didn't settle, or rearranged the whole cell, and is left out. At a charge of 0 or above, the vacancy's holes can bond the anions around it in many ways. So further starting structures brought those anions together, or moved one towards the empty site. The most promising new structures, if any, were also relaxed in r²SCAN, and count where it finds them clearly lower. A still lower one isn't ruled out.", "The levels on the other site are only for information, and are from r²SCAN's energies, counted from HSE06's valence-band top. On Sr1 it costs 0.79 eV more in mid-gap, and has (+3/+2) at 0.05 eV; (+2/0) at 0.67 eV; (0/−1) at 1.41 eV; (−1/−2) at 1.50 eV.", "Another form of this crystal is 1 meV per atom lower, so this one may be unstable to a distortion that this supercell can't hold."], "on_the_method": {"known_error": "This sort of defect wasn't checked systematically, but donors' levels deeper than 0.1 eV were 0.4 eV from measured ones on average, and anion vacancies' 0.6 eV; formation energies were 0.5 eV off for Schottky and Frenkel pairs, nearly all in halides, and a like calculation of neutral oxygen vacancies was 0.8 eV off."}}, "run_times": {"this_property": ["Our DFT code, r²SCAN single point (28 atoms, 24 k-points): 16 s on 4 vCPUs (AMD EPYC).", "Our DFT code, HSE06 single point with band energies (28 atoms, 18 k-points, bands at 7 k-points): 3.9 min on 16 vCPUs (AMD EPYC).", "Our DFT code, r²SCAN single point with band energies (28 atoms, 48 k-points, bands at 4 k-points): 10 s on 16 vCPUs (AMD EPYC).", "Our DFT code, r²SCAN DFPT Γ-point phonons, permittivity and Born charges with their ground state (28 atoms, 24 k-points, further k-points of its own for the field's response): 3.1 min on 4 vCPUs (Intel Xeon 6975P-C).", "pydefect, finite-size charge corrections, 75 runs: 2 to 4 s each on 4 vCPUs, summing to 3.0 min.", "Its runs, timed or not, include those on the perfect crystal, and any on an element, but not those behind its hull of competing phases."]}}